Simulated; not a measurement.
{"formula": "Sc3Rh2Ga", "space_group": "P4/mmm", "property": "electric field gradients and quadrupole couplings", "method": {"name": "r²SCAN", "program": "dft", "known_error": "In our tests on 74 crystals, 83 quadrupole couplings of various elements lay typically 10% from the measured ones, and within 25% four times in five, though small ones can be far off."}, "notes": ["The gradients are for atoms at rest. Vzz is the tensor's principal value of largest size. A coupling is the size of eQVzz/h, for the isotope's tabulated quadrupole moment Q (Stone, IAEA, INDC(NDS)-0833, 2021). A site's number counts its element's sites in the structure's order."], "caution": "Some of these results are doubtful; see the notes after them.", "structure": {"cell": {"a": 3.248, "c": 9.824}, "sites": [["Sc", "1a", 0, 0, 0], ["Sc", "2g", 0, 0, 0.3231], ["Rh", "2h", 0.5, 0.5, 0.1649], ["Ga", "1d", 0.5, 0.5, 0.5]], "relaxed_in": "r²SCAN", "starting_structure": "a calculated one from the Alexandria database"}, "values": {"sites": {"Sc1": {"Vzz_1e21_V_per_m2": -0.36, "asymmetry": 0.0, "isotope": "45Sc", "quadrupole_coupling_size_MHz": 1.92, "highest_NQR_line_MHz": 0.412}, "Sc2": {"Vzz_1e21_V_per_m2": 0.01}, "Rh": {"Vzz_1e21_V_per_m2": -1.63, "asymmetry": 0.0}, "Ga": {"Vzz_1e21_V_per_m2": -0.33, "asymmetry": 0.0, "Vzz_axis": "along c", "isotope": "69Ga", "quadrupole_coupling_size_MHz": 1.37, "highest_NQR_line_MHz": 0.684}}}, "ground_state": {"method": "r²SCAN", "program": "dft", "energy_above_hull_meV_per_atom": 15, "magnetic_order": "none"}, "notes_on_the_results": {"notes": ["At Ga, a coarser mesh of k-points changes the gradient by 6%.", "By Löwdin's projections, Ga's p orbital along the axis of Vzz holds 0.95 electrons, and the two across it 0.84 each on average. These counts move charge from anions to cations, so they compare only between sites with like neighbours, and to about 0.03 electron. In our tests an imbalance of under 0.2 electron followed the gradient poorly.", "At Sc1, Sc2 and Rh, a coarser mesh of k-points may change the gradient by up to a quarter, or by 0.04 × 10²¹ V/m² where it is small.", "At Sc2 the asymmetry comes out as 0.00, and 45Sc's coupling and highest NQR line as 0.028 and 0.006 MHz. Only Vzz is given as a value, and it shows only that the gradient is near zero, since in a metal so small a one may be mostly the k-mesh's noise."]}, "run_times": {"this_property": ["r²SCAN single point with electric field gradients (6 atoms, 3,888 k-points): 10 s on 16 vCPUs (AMD EPYC).", "r²SCAN single point with electric field gradients (6 atoms, 1,800 k-points): 21 s on 4 vCPUs (AMD EPYC).", "r²SCAN single point (6 atoms, 864 k-points): 17 s on 4 vCPUs (AMD EPYC).", "Together these used 5.2 vCPU-minutes."]}}